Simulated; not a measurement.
{"subject": "Segregation of Al in place of Cu to the coincidence interface of Al-terminated θ-CuAl2(001) with two sheets of graphene", "series": ["Guests in place of Cu at the coincidence interface of Al-terminated θ-CuAl2(001) with two sheets of graphene, in which the guest changes", "Al in place of Cu at the interfaces of CuAl2 (θ phase), in which the other material or the faces that meet changes"], "method": "Plane-wave PAW r²SCAN+rVV10, at a cutoff of 450 eV, with no spin–orbit coupling, zero-point energy or entropy. The periodic cell has 170 sites and one guest for every 1.08 nm² of the interface, 8.5 Å from its images. Its size is fixed, and its second interface, whose atoms are held, is 13.3 Å away across the CuAl2. The learned potential PET-MAD proposed forms at the interface from 23 starts. r²SCAN+rVV10 relaxed 3 of those forms, mostly the likeliest to be lowest. The perfect crystal, in a cell of 96 sites, was searched likewise. A guest beside a vacancy wasn't tried, and a large one may lie lower there. Nor was it tried on the sites of the C or inside that, where it may lie lower. Relaxations ran to 0.015 eV/Å, looser than the program's default, on 5 k-points with a Gaussian smearing of 0.25 eV. Each energy is a single point on 27 k-points, at a smearing of 0.15 eV, with a search for lower electronic states, extrapolated to no smearing. In those the program solves a few k-points and interpolates to the rest, which isn't its default, and the search's trials take a coarser mesh. The other cells' meshes are about as dense. The other methods are such single points on r²SCAN+rVV10's lowest structures, scaled to their own volume of CuAl2: rev-vdW-DF2 (390 eV, lengths × 1.0121) and RPBE+D4 (390 eV, lengths × 0.9952). Neighbours are an element's atoms up to 1.25 times as far as its nearest. A Bader charge is left out where the program warned that the basins are ill-defined. A segregation energy is a form's energy less that of the guest's lowest form in the perfect crystal, so a negative one means that the interface binds it. Whether the guest would dissolve or precipitate isn't tested.", "known_errors": "In our tests on 6 cases at interfaces, twice the area moved the lowest segregation energy by 0.04 eV on average (8% of the mean size, and at most 0.11 eV), and the change in the work of separation by 0.07 eV on average (8% of the mean size, and at most 0.18 eV). Harder searches on other potentials found a form over 0.05 eV lower, in the bulk or at the interface, in none of 20 random cases, and on the faces in 4 of 20. None of those tests had a compound wire or SiO2. ", "lab_check": "Too few measurements could be compared to pass or fail our segregation energies at interfaces. Against the only one, a loosely measured enthalpy at Al's interface with Al₂O₃, r²SCAN bound the guest too weakly, by 57% of the measured size.", "clean_interface": {"method": "r²SCAN+rVV10", "surface_cells_of_wire_and_partner": [3, 20], "angle_between_their_shortest_lattice_vectors_deg": 15.0, "wire_strain_percent": 0, "partner_principal_strains_percent": [3.5, -0.4], "wire_thickness_A": 13.3, "partner_thickness_A": 6.5, "wire_atoms_in_a_full_layer": 18, "wire_atoms_added_at_the_interface": 0, "wires_outer_layers": [{"atoms": 12, "spacing_from_the_partners_first_layer_A": 3.49}, {"atoms": 6, "spacing_from_the_partners_first_layer_A": 4.45}], "pairs_across_the_interface": {"Al-C": {"shortest_A": 3.5}, "Cu-C": {"shortest_A": 4.48}}, "work_of_separation_J_m2": 0.35, "work_of_parting_one_layer_within_the_wire_J_m2": 2.4, "found_by": "learned potentials' searches over translations and the number of the wire's formula units, with the lowest forms relaxed in r²SCAN+rVV10. The orientation and termination were chosen, and the interface was kept sharp."}, "doubts": ["Some of these results are doubtful; see the notes after them."], "in_the_perfect_crystal": [{"form": "in place of Cu", "r²SCAN+rVV10": {"site_without_the_guest": {"neighbours": "2 Cu at a mean 2.39 Å and 8 Al at a mean 2.55 Å", "Voronoi_volume_A3": 12.0}, "guest_to_neighbours_A": {"Cu": [2.37, 2.37], "Al": [2.66, 2.66, 2.66, 2.66, 2.66, 2.66, 2.66, 2.66]}, "guest_Voronoi_volume_A3": 13.2, "largest_move_of_the_host_A": 0.11, "guest_Bader_charge_e": 0.18}}], "at_the_interface": [{"form": "in place of Cu, 2.7 Å from the plane", "such_places_per_nm2": 1.86, "r²SCAN+rVV10": {"site_without_the_guest": {"neighbours": "1 Cu at a mean 2.47 Å and 8 Al at a mean 2.54 Å", "Voronoi_volume_A3": 13.6}, "guest_to_neighbours_A": {"Cu": [2.57], "Al": [2.63, 2.63, 2.64, 2.64, 2.77, 2.77, 2.8, 2.8]}, "guest_Voronoi_volume_A3": 17.2, "largest_move_of_the_host_A": 0.3, "segregation_energy_eV": -0.07}}, {"form": "in place of Cu, 2.7 Å from the plane", "such_places_per_nm2": 1.86, "r²SCAN+rVV10": {"site_without_the_guest": {"neighbours": "1 Cu at a mean 2.45 Å and 8 Al at a mean 2.53 Å", "Voronoi_volume_A3": 13.4}, "guest_to_neighbours_A": {"Cu": [2.57], "Al": [2.63, 2.63, 2.64, 2.64, 2.76, 2.78, 2.79, 2.8]}, "guest_Voronoi_volume_A3": 17.2, "largest_move_of_the_host_A": 0.37, "segregation_energy_eV": -0.04}}, {"form": "in place of Cu, 2.7 Å from the plane", "such_places_per_nm2": 1.86, "r²SCAN+rVV10": {"site_without_the_guest": {"neighbours": "1 Cu at a mean 2.45 Å and 8 Al at a mean 2.53 Å", "Voronoi_volume_A3": 13.4}, "guest_to_neighbours_A": {"Cu": [2.57], "Al": [2.62, 2.63, 2.64, 2.65, 2.76, 2.78, 2.79, 2.8]}, "guest_Voronoi_volume_A3": 17.2, "largest_move_of_the_host_A": 0.38, "segregation_energy_eV": -0.03}}], "lowest_form": {"segregation_energy_eV": {"r²SCAN+rVV10": -0.07, "rev-vdW-DF2": -0.05, "RPBE+D4": -0.07}, "agreement": "In r²SCAN+rVV10 and RPBE+D4 the interface binds the guest. In rev-vdW-DF2 the value is within 0.05 eV of zero. They span 0.02 eV, or 29% of the largest."}, "cohesion": {"method": "The cell is parted between its two materials by 13 Å of vacuum, with a dipole correction, and relaxed. The change in the work of separation is the guest's energy on the faces less that in its lowest form at the interface (Rice and Wang's measure), so a positive one strengthens it and a negative one embrittles it. This is ideal brittle parting, with no plasticity, and it matters only as far as the guest gathers there. r²SCAN+rVV10 relaxed 2 of the potential's forms on the faces. The two materials stay joined at the cell's second interface.", "lab_check": "This sort missed its lab check, of the sign of a guest's effect on adhesion. With the guest in the lowest form that counted on either face, r²SCAN (in some cases r²SCAN+rVV10) had the right sign in 12 of 13 cases where it lowers a measured adhesion, and in 6 of 11 where it raises one (3 of 11 before we found values on oxides' faces unsound, and stopped counting them). With the guest kept on the wire's face those were 9 of 13 and 9 of 11. Most of the measurements are loose, and a bare face can be far more reactive than a real one.", "doubts": ["Some of these results are doubtful; see the notes after them."], "with_the_guest_on_the_face_of_the_wire": {"form": "in place of Cu, 0.7 Å beneath the outermost plane of the face of CuAl2, though open to the vacuum", "r²SCAN+rVV10": {"site_without_the_guest": {"neighbours": "1 Cu at a mean 2.45 Å and 8 Al at a mean 2.53 Å", "Voronoi_volume_A3": 13.6}, "guest_to_neighbours_A": {"Cu": [2.57], "Al": [2.63, 2.63, 2.64, 2.64, 2.76, 2.77, 2.79, 2.79]}, "largest_move_of_the_host_A": 0.31, "change_in_work_function_eV": -0.05, "segregation_energy_eV": -0.04}, "change_in_work_of_separation_eV_per_guest": {"r²SCAN+rVV10": 0.03, "rev-vdW-DF2": 0.02, "RPBE+D4": 0.03}, "at_this_coverage": {"r²SCAN+rVV10": {"J_m2": 0.0, "percent_of_the_clean_work": 1.3}}, "agreement": "In r²SCAN+rVV10, rev-vdW-DF2 and RPBE+D4 the value is within 0.05 eV of zero."}, "with_the_guest_on_the_face_of_the_other_material": "No form there counted, so there's no value, though that parting may be the easier one.", "notes_on_the_results": {"doubts": ["In RPBE+D4, on the faces, the program questioned a state or an energy (dispersion_reference_change)."]}}, "structure": {"about": "The lowest form at the interface, relaxed in r²SCAN+rVV10, in Å, from the guest outwards. The interface is normal to z.", "cell": [[5.99, 5.99, 0.0], [-11.981, 5.99, 0.0], [-0.42, -0.42, 19.72]], "atoms": "Al 0.00 0.00 0.00; Cu 0.00 0.00 -2.57; Al -0.86 -2.39 0.67; Al 0.85 2.40 0.67; Al -2.35 0.99 0.69; Al 2.35 -0.99 0.69; Al 2.09 0.97 -1.53; Al -2.10 -0.97 -1.53; Al -0.99 2.11 -1.56; Al 0.99 -2.11 -1.55; Al -4.03 -0.95 0.67; C 0.37 0.44 4.16; Al 4.03 0.95 0.67; C -0.64 -0.56 4.16; Cu 2.99 2.99 -0.28; Al 1.09 -4.09 0.70; Al -1.10 4.09 0.70; Cu -3.04 3.03 -0.36; Cu 3.04 -3.03 -0.36; Al 0.93 3.96 -1.66; Al -0.93 -3.96 -1.66; Al -3.96 0.96 -1.66; Al 3.96 -0.96 -1.66; Al 0.96 2.00 -3.91; Al -0.98 -2.01 -3.91; C 1.76 0.04 4.15; Al 2.01 -0.97 -3.93; Al -2.01 0.97 -3.93; C -0.04 1.84 4.16; C -0.23 -1.95 4.16; C -2.03 -0.16 4.16; C 2.16 -1.35 4.15; C 1.16 -2.36 4.15; C -1.43 2.24 4.15; C -2.43 1.24 4.15; Cu 2.99 2.99 -2.75; Cu -0.01 -0.01 -5.08; Cu 3.01 -3.01 -2.80; Cu -3.00 3.01 -2.80; C 2.76 1.04 4.16; C 0.97 2.84 4.16; C -1.24 -2.96 4.16; C -3.03 -1.16 4.16; C 2.36 2.44 4.16; Al -5.09 2.06 0.62; Al 5.10 -2.06 0.62; C -2.63 -2.55 4.16; Al 3.94 0.95 -4.00; Al -3.94 -0.95 -3.99; Al 0.95 -3.94 -4.01; Al -0.95 3.94 -4.01; Al -2.06 5.05 -1.67; Al 2.06 -5.05 -1.67; C 3.56 -1.76 4.16; C 1.56 -3.75 4.15; C -1.84 3.63 4.15; C -3.83 1.64 4.16; C 4.16 0.64 4.16; Cu 6.01 -0.02 -0.40; Cu -6.01 0.01 -0.39; C -4.43 -0.75 4.15; C 4.56 -0.76 4.16; C -0.83 4.64 4.15; C 0.56 -4.75 4.16; C -4.83 0.64 4.16; C 3.96 -3.15 4.16; C 2.96 -4.15 4.16; Cu -6.00 0.01 -2.82; Cu 6.00 -0.01 -2.82; C -3.23 4.04 4.16; Cu 2.99 2.98 -5.15; C -4.23 3.03 4.17; Cu 2.99 -2.98 -5.18; Cu -2.98 2.99 -5.19; Al 2.01 0.94 -6.32; Al 0.94 -2.04 -6.33; Al -2.05 -0.97 -6.32; Al -0.94 2.02 -6.34; Al -5.02 2.04 -4.02; Al 5.03 -2.04 -4.02; C 5.16 1.64 4.16; C -5.43 -1.76 4.16; C 5.95 -1.16 4.17; Al -6.92 2.05 -1.66; Al 6.92 -2.05 -1.67; Al 0.94 3.93 -6.35; Cu -0.02 -0.03 -7.53; Al -3.92 0.94 -6.37; Al 3.94 -0.93 -6.37; Al 3.96 -5.02 -4.02; Al -3.96 5.03 -4.03; C -6.22 1.04 4.17; C -0.66 -0.66 7.54; C -1.07 0.74 7.49; C 0.74 -1.07 7.50; C 5.35 -3.56 4.17; C -0.06 1.73 7.47; C 1.74 -0.06 7.47; C 3.36 -5.55 4.17; C 1.33 1.32 7.49; C -1.67 -1.67 7.49; Cu -5.98 0.00 -5.19; Cu 5.99 0.01 -5.19; C -2.46 1.13 7.48; C 1.13 -2.46 7.49; C 6.36 -2.55 4.17; C -0.46 3.13 7.46; C 3.13 -0.47 7.47; C 6.96 -0.16 4.16; Al 8.04 -0.92 0.60; Al -8.06 0.90 0.60; C -1.26 -3.06 7.47; C -3.06 -1.26 7.47; C 0.13 -3.46 7.46; C -3.46 0.13 7.47; C 2.33 2.33 7.54; C -7.23 0.04 4.16; Al 5.03 2.05 -6.36; Al 2.06 -5.03 -6.37; Al -2.04 5.05 -6.37; C -2.86 2.53 7.53; C 2.53 -2.86 7.54; C -1.85 3.54 7.48; C 3.54 -1.86 7.48; C 4.13 0.54 7.48; C 3.74 1.93 7.49; Cu 2.97 2.97 -7.55; Cu 3.01 -2.98 -7.57; Cu -2.98 3.00 -7.57; C -4.06 -2.26 7.50; C -4.85 0.54 7.48; C 0.54 -4.85 7.48; Al 0.91 2.00 -8.68; Al 2.02 -0.96 -8.69; Al -2.07 0.94 -8.68; Al -1.00 -2.09 -8.68; C -4.26 2.93 7.51; C 2.94 -4.26 7.53; C 4.92 -2.27 7.47; C -2.27 4.92 7.48; C -5.26 1.93 7.47; C 5.53 0.14 7.53; C 1.93 -5.26 7.48; C 8.35 -0.56 4.17; C -5.45 -1.87 7.49; C -5.85 -0.47 7.54; Al 3.94 0.92 -8.68; Al 0.97 -3.92 -8.69; Al -0.93 3.97 -8.69; Al -3.95 -0.98 -8.69; Al -6.92 2.06 -6.37; Cu -5.98 0.01 -7.57; C 5.93 -1.27 7.51; Al 6.95 -2.04 -6.38; Cu 6.00 0.02 -7.58; C -4.66 4.33 7.48; Cu -0.50 -0.50 9.79; C -3.66 5.33 7.46; Al -5.02 2.07 -8.69; Al 5.06 -2.02 -8.69; C -6.65 2.33 7.46; Cu 2.49 2.49 9.79; C -7.26 -0.06 7.53; Cu -3.36 2.61 9.78; Cu 2.61 -3.37 9.78; C -7.65 1.33 7.49; Al -3.92 5.07 -8.69; Cu 5.61 -0.37 9.78; Cu -6.37 -0.38 9.78; Al -8.00 0.98 -8.70"}, "notes_on_the_results": {"doubts": ["In RPBE+D4, at the interface, the program questioned a state or an energy (dispersion_reference_change)."]}, "run_times": ["r²SCAN+rVV10 stresses of the perfect crystal, for its lattice, in the DFT code (6 atoms): 122 s on 16 vCPUs (AMD EPYC).", "relaxations with the learned potential PET-MAD, which propose the guest's sites, 3 runs (96 to 170 atoms): 102 to 374 s each on 16 vCPUs (AMD EPYC).", "r²SCAN+rVV10 relaxation, 11 runs (96 to 170 atoms): 57 to 1,533 s each on 8 vCPUs (AMD EPYC, Intel Xeon).", "r²SCAN+rVV10 single point, with a search for lower electronic states, in the DFT code, 2 runs (96 atoms): 404 to 515 s each on 8 vCPUs (AMD EPYC, Intel Xeon).", "rev-vdW-DF2 stresses of the perfect crystal, for its lattice, in the DFT code (6 atoms): 88 s on 16 vCPUs (AMD EPYC).", "rev-vdW-DF2 single point, with a search for lower electronic states, in the DFT code, 2 runs (96 atoms): 165 to 183 s each on 8 vCPUs (AMD EPYC).", "RPBE+D4 stresses of the perfect crystal, for its lattice, in the DFT code (6 atoms): 64 s on 16 vCPUs (AMD EPYC).", "RPBE+D4 single point, with a search for lower electronic states, in the DFT code, 2 runs (96 atoms): 187 to 210 s each on 8 vCPUs (AMD EPYC).", "r²SCAN+rVV10 single point, with a search for lower electronic states, in the DFT code, 3 runs (170 atoms): 30 to 41 s each on one H200.", "r²SCAN+rVV10 single point, with a search for lower electronic states, in the DFT code, 4 runs (170 atoms): 356 to 1,059 s each on 16 vCPUs (AMD EPYC, Intel Xeon).", "rev-vdW-DF2 single point, with a search for lower electronic states, in the DFT code (170 atoms): 416 s on 16 vCPUs (AMD EPYC 9755).", "rev-vdW-DF2 single point, with a search for lower electronic states, in the DFT code, 3 runs (170 atoms): 19 to 24 s each on one H200.", "RPBE+D4 single point, with a search for lower electronic states, in the DFT code (170 atoms): 174 s on 16 vCPUs (AMD EPYC).", "RPBE+D4 single point, with a search for lower electronic states, in the DFT code, 3 runs (170 atoms): 18 to 20 s each on one H200."]}